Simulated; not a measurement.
{"formula": "La2Pt4AuSn3", "space_group": "P-4m2", "property": "Mössbauer parameters", "of": {"nucleus": "197Au"}, "method": {"name": "r²SCAN", "program": "dft", "known_error": "Those of linear gold(I) were 11 to 38% too small, and those of square-planar gold(III) up to 1.9 mm/s off, most of all where the measured one is near zero."}, "notes": ["Spin–orbit coupling is left out, which can move the gradients at and beside Pt, Au and Sn. In our tests it moved some heavy elements' by next to nothing, and Bi's in Bi₂Se₃ by over half."], "values": {"sites": {"Au": {"isomer_shift_mm_per_s": null, "quadrupole_splitting_mm_per_s": 1.28, "Vzz_1e21_V_per_m2": 12.0, "asymmetry": 0, "Vzz_axis": "along c"}}}, "structure": {"cell": {"a": 4.544, "c": 10.857}, "sites": [["La", "2g", 0, 0.5, 0.2574], ["Pt", "1a", 0, 0, 0], ["Pt", "1b", 0.5, 0.5, 0], ["Pt", "2g", 0, 0.5, 0.6367], ["Au", "1c", 0.5, 0.5, 0.5], ["Sn", "1d", 0, 0, 0.5], ["Sn", "2g", 0, 0.5, 0.8737]], "relaxed_in": "r²SCAN", "starting_structure": "a calculated one from the Alexandria database"}, "ground_state": {"method": "r²SCAN", "program": "dft", "energy_above_hull_meV_per_atom": 59, "magnetic_order": "none"}, "notes_on_the_results": {"notes": ["The parameters are for atoms at rest. Velocities are for the γ ray of 77.3 keV. The splitting has the sign of eQVzz, for the ground level's tabulated quadrupole moment Q of +547 mb (Stone, IAEA, INDC(NDS)-0833, 2021).", "At Au the isomer shift comes out as +2.30 mm/s.", "By Löwdin's projections in the DFT code, Au's d orbitals hold 9.67 electrons, and dxy + dx²−y² − (dxz + dyz)/2 − dz² is 0.00, with z along the axis of Vzz. These counts move charge from anions to cations, so they compare only between sites with like neighbours, and to about 0.03 electron. A positive imbalance makes Vzz more positive, but uneven p orbitals, which aren't counted, often outweigh it.", "The isomer shift is against a source in Pt, from the density at the nucleus by a straight line that is fitted to the measured shifts of 12 sites. It misses those by nearly a fifth of their range, so the shift isn't given as a value."]}, "run_times": {"this_property": ["r²SCAN single point with electric field gradients (10 atoms, 1,690 k-points): 2.4 min on 4 vCPUs (Intel Xeon).", "r²SCAN single point with electric field gradients on a coarser k-mesh as a check (10 atoms, 784 k-points): 91 s on 4 vCPUs (Intel Xeon).", "r²SCAN single point (10 atoms, 384 k-points): 47 s on 4 vCPUs (AMD EPYC).", "Together these used 19 vCPU-minutes."]}}